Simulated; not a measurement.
{"formula": "Ti3PdZn4", "space_group": "Pmmn", "property": "electric field gradients and quadrupole couplings", "method": {"name": "r²SCAN", "program": "our DFT code", "known_error": "In our tests on 74 crystals, none a known magnet or with a U, 83 quadrupole couplings lay typically 10% from the measured ones, but small ones can be far off, and in four salts with nearly degenerate d orbitals Fe's Mössbauer splittings were mostly 1.6 to 3 times too large."}, "notes": ["The gradients are for atoms at rest. Vzz is the tensor's principal value of largest size. A coupling is the size of eQVzz/h, for the isotope's tabulated quadrupole moment Q (Stone, IAEA, INDC(NDS)-0833, 2021). A site's number counts its element's sites in the structure's order.", "The gradient at Pd is what is left of large parts that cancel. In our repeats of gradients over 0.3 × 10²¹ V/m² that passed our other checks, our DFT code's and VASP's sizes differed by over a quarter at 3 of 36 sites of Pd and 12 of 55 of Pt.", "The gradients are those of the magnetic state, whose order, uneven filling of the orbitals or slight distortion can give a site a gradient or an asymmetry that the structure's symmetry forbids. Where it makes a site's atoms differ, the largest is given. An NQR line leaves out the hyperfine field of that order, which would split it.", "The remaining notes are on the crystal's structure and ground state.", "r²SCAN can give a metal moments that are too large, or that the real one lacks, and can choose the wrong order."], "caution": "Some of these results are doubtful; see the notes after them.", "values": {"sites": {"Ti1": {"Vzz_1e21_V_per_m2": -4.79, "asymmetry": 0.16, "isotope": "49Ti", "quadrupole_coupling_size_MHz": 28.6, "highest_NQR_line_MHz": 6.11}, "Ti2": {"Vzz_1e21_V_per_m2": 1.84, "asymmetry": 0.23, "isotope": "49Ti", "quadrupole_coupling_size_MHz": 11.0, "highest_NQR_line_MHz": 2.34}, "Pd": {"Vzz_1e21_V_per_m2": 4.76, "asymmetry": 0.2, "isotope": "105Pd", "quadrupole_coupling_size_MHz": 76.0, "highest_NQR_line_MHz": 22.6}, "Zn1": {"Vzz_1e21_V_per_m2": -3.32, "asymmetry": 0.54, "Vzz_axis": "along a", "isotope": "67Zn", "quadrupole_coupling_size_MHz": 9.8, "highest_NQR_line_MHz": 2.79}, "Zn2": {"Vzz_1e21_V_per_m2": 2.22, "asymmetry": 0.33, "Vzz_axis": "along b", "isotope": "67Zn", "quadrupole_coupling_size_MHz": 6.56, "highest_NQR_line_MHz": 1.93}, "Zn3": {"Vzz_1e21_V_per_m2": -2.29, "asymmetry": 0.38, "Vzz_axis": "at 52° to its shortest bond (to Zn)", "isotope": "67Zn", "quadrupole_coupling_size_MHz": 6.76, "highest_NQR_line_MHz": 1.97}}}, "structure": {"origin_choice": 2, "cell": {"a": 4.309, "b": 8.661, "c": 6.437}, "sites": [["Ti", "2a", 0.25, 0.25, 0.1327], ["Ti", "4e", 0.25, 0.0003, 0.8676], ["Pd", "2a", 0.25, 0.25, 0.6199], ["Zn", "2b", 0.25, 0.75, 0.1333], ["Zn", "2b", 0.25, 0.75, 0.6019], ["Zn", "4e", 0.25, 0.5046, 0.3832]], "relaxed_in": "r²SCAN", "starting_structure": "a calculated one from the Alexandria database"}, "ground_state": {"method": "r²SCAN", "program": "our DFT code", "energy_above_hull_meV_per_atom": 97, "magnetic_order": "antiferromagnetic", "kind_of_order_is_decided_in_this_method": false}, "notes_on_the_results": {"notes": ["At Ti1, Ti2 and Pd, a coarser mesh of k-points may change the gradient by up to a quarter, or by 0.04 × 10²¹ V/m² where it is small.", "The remaining notes are on the crystal's structure and ground state.", "The magnetic order is undecided, since the lowest states are too close to rank with confidence."]}, "run_times": {"this_property": ["Our DFT code, r²SCAN single point with electric field gradients, 2 runs (32 atoms, spin-polarised): 3.3 min (216 k-points) and 4.2 min (120 k-points) on 16 vCPUs (Intel Xeon)."]}}